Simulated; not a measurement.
{"formula": "Fe2PtGa", "space_group": "F-43m", "property": "relaxed structure and formation energy", "method": {"name": "r²SCAN", "program": "dft", "known_error": "On magnetic metals in our tests, it missed measured formation enthalpies by 0.08 eV per atom and volumes by 2% on average. Its competing phases and elements may have used any of our builds. Put on one zero, their energies agreed within 0.13 meV per atom in nine of ten, but about one magnetic run in fifty ended in another state."}, "notes": ["A learned potential took the relaxation's first steps, and DFT finished it. No distortion of lower symmetry was looked for, except any that an order of spins or orbitals brings, so the crystal may be unstable against one.", "The values with spin–orbit coupling rest on a further run, with no atom moved and the spins started along c. All the others leave it out.", "The hull is built from a list of measured and predicted phases of these elements, in the same method. Most of those were relaxed by a learned potential and then loosely by DFT, which in a few left the potential's cell as it was.", "In our tests the cohesive energies of 22 transition metals missed by 0.4 eV per atom on average, and a compound carries its elements' errors in proportion.", "The states at the Fermi level are averaged over about 0.1 eV.", "A label such as Fe1 counts that element's sites, in the structure's order.", "The formation energy is relative to ferromagnetic bcc Fe, fcc Pt and α-Ga.", "r²SCAN puts the magnetic metals Cr, Fe and Co too low in energy beside many of their compounds, so one that has been made can seem unstable, most of all where that element is among its competing phases. In our tests, the formation energies of CoSb, Co₂P, Zr₂Co, HfCo₂, FeGe, FeSi and Cr₃Si lay about 0.1 to 0.2 eV per atom above measured ones, but those of Pt's alloys with Cr or Fe (CrPt₃, FePt, FePt₃ and Fe₃Pt) lay about as far below.", "r²SCAN can give a metal moments that are too large, or that the real one lacks, and can choose the wrong order."], "caution": "Some of these results are doubtful; see the notes after them.", "structure": {"cell": {"a": 5.964}, "sites": [["Fe", "4a", 0, 0, 0], ["Fe", "4c", 0.25, 0.25, 0.25], ["Pt", "4b", 0.5, 0.5, 0.5], ["Ga", "4d", 0.75, 0.75, 0.75]], "relaxed_in": "r²SCAN", "before_relaxation": {"source": "a calculated one from the Open Quantum Materials Database", "space_group": "F-43m", "cell": {"a": 5.981}, "sites": [["Fe", "4a", 0, 0, 0], ["Fe", "4c", 0.25, 0.25, 0.25], ["Pt", "4b", 0.5, 0.5, 0.5], ["Ga", "4d", 0.75, 0.75, 0.75]]}}, "values": {"formation_energy_eV_per_atom": -0.314, "energy_above_hull_meV_per_atom": 48, "cohesive_energy_eV_per_atom": 4.78, "band_gap_eV": 0.0, "states_at_fermi_level_per_eV_per_atom": 0.46, "unenhanced_sommerfeld_coefficient_mJ_per_K2_per_mol_of_atoms": 1.08, "density_g_per_cm3": 11.79, "volume_Å3_per_atom": 13.26, "magnetic_order": "ferromagnetic", "kind_of_order_is_decided_in_this_method": true, "net_moment_μB_per_formula_unit": 5.57, "formation_energy_with_spin_orbit_eV_per_atom": -0.306, "band_gap_with_spin_orbit_eV": 0.0, "states_at_fermi_level_with_spin_orbit_per_eV_per_atom": 0.48, "dimensions_of_bonding": 3, "is_polar": false, "nearest_neighbours_Å": {"Fe–Fe": 2.58, "Fe–Pt": 2.58, "Pt–Ga": 2.58}, "neighbours": {"Fe1": "4 Fe at 2.58 Å, 4 Ga at 2.58 Å and 6 Pt at 2.98 Å", "Fe2": "4 Pt at 2.58 Å, 4 Fe at 2.58 Å and 6 Ga at 2.98 Å", "Pt": "10 Fe (4 at 2.58 and 6 at 2.98 Å) and 4 Ga at 2.58 Å", "Ga": "4 Pt at 2.58 Å and 10 Fe (4 at 2.58 and 6 at 2.98 Å)"}, "lowest_mixture_of_other_formulas": [{"formula": "Fe8Pt", "space_group": "R-3", "share_of_atoms": 0.562, "formation_energy_eV_per_atom": -0.118, "structure_is_from": "our own calculations"}, {"formula": "PtGa", "space_group": "P6_3/mmc", "share_of_atoms": 0.25, "formation_energy_eV_per_atom": -0.708, "structure_is_from": "Alexandria"}, {"formula": "PtGa2", "space_group": "Fm-3m", "share_of_atoms": 0.188, "formation_energy_eV_per_atom": -0.63, "structure_is_from": "the Materials Project"}], "energy_above_that_mixture_meV_per_atom": 48}, "notes_on_the_results": {"notes": ["Another structure of this formula, one built by analogy with a form of Ni₂PtGa, in space group P4/mmm, lies 6 meV per atom below the crystal. That structure has a formation energy of −0.320 eV per atom and 13.4 Å³ per atom, and is listed with 4 atoms in its primitive cell. On its own mesh of k-points, that structure's gap is zero in r²SCAN."]}, "run_times": {"relaxation_and_ground_state": ["The learned potential PET-OMat, first guess at the structure, which DFT may not use (4 atoms): 10 s on 4 vCPUs (Intel Xeon).", "r²SCAN single point, 10 runs: from 6 s (4 atoms, 6×6×6 k-mesh, spin-polarised) to 1.7 min (16 atoms, 216 k-points, spin-polarised, light settings) on 4 vCPUs (Intel Xeon), summing to 5.2 min.", "r²SCAN single point, 3 runs (spin-polarised): from 16 s (16 atoms, 216 k-points, light settings) to 28 s (16 atoms, 432 k-points) on 16 vCPUs (Intel Xeon), summing to 63 s.", "r²SCAN relaxation (4 atoms, 9×9×9 k-mesh, spin-polarised, 4 steps): 17 s on 4 vCPUs (Intel Xeon).", "r²SCAN relaxation, 4 runs (spin-polarised): from 7 s (8 atoms, 392 k-points, 7 steps) to 50 s (8 atoms, 392 k-points, 8 steps) on 16 vCPUs, summing to 2.1 min.", "r²SCAN single point, 2 runs (spin-polarised, light settings): 16 s (4 atoms, 9×9×9 k-mesh) and 7.5 min (16 atoms, 6×6×6 k-mesh) on 4 vCPUs (Intel Xeon).", "r²SCAN single point with band energies (4 atoms, 16×16×16 k-mesh, bands at 145 k-points, spin-polarised): 40 s on 4 vCPUs (Intel Xeon).", "r²SCAN single point with density of states (4 atoms, 14×14×14 k-mesh, spin-polarised): 30 s on 4 vCPUs (Intel Xeon).", "r²SCAN+SOC single point with density of states (4 atoms, 14×14×14 k-mesh): 52 s on 16 vCPUs (Intel Xeon).", "Together these used 2.0 vCPU-hours."]}}